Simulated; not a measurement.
{"formula": "NaBa3O2", "space_group": "Cmcm", "property": "electric field gradients and quadrupole couplings", "method": {"name": "r²SCAN+rVV10", "program": "dft", "known_error": "In our tests on 74 crystals, none a known magnet or with a U, 83 quadrupole couplings lay typically 10% from the measured ones, but small ones can be far off, and in four salts with nearly degenerate d orbitals Fe's Mössbauer splittings were mostly 1.6 to 3 times too large."}, "notes": ["The gradients are for atoms at rest. Vzz is the tensor's principal value of largest size. A coupling is the size of eQVzz/h, for the isotope's tabulated quadrupole moment Q (Stone, IAEA, INDC(NDS)-0833, 2021). A site's number counts its element's sites in the structure's order.", "The gradients are those of the magnetic state, whose order, uneven filling of the orbitals or slight distortion can give a site a gradient or an asymmetry that the structure's symmetry forbids. Where it makes a site's atoms differ, the largest is given. An NQR line leaves out the hyperfine field of that order, which would split it.", "The remaining notes are on the crystal's structure and ground state.", "Without a U, r²SCAN+rVV10 can turn an insulating oxide or halide with moments into a metal."], "caution": "Some of these results are doubtful; see the notes after them.", "values": {"sites": {"Na": {"Vzz_1e21_V_per_m2": -0.3, "asymmetry": 0.05, "Vzz_axis": "along b", "isotope": "23Na", "quadrupole_coupling_size_MHz": 0.746, "highest_NQR_line_MHz": 0.373}, "Ba1": {"Vzz_1e21_V_per_m2": 12.4, "asymmetry": 0.05, "isotope": "137Ba", "quadrupole_coupling_size_MHz": 71.0, "highest_NQR_line_MHz": 35.5}, "Ba2": {"Vzz_1e21_V_per_m2": 16.6, "asymmetry": 0.47, "isotope": "137Ba", "quadrupole_coupling_size_MHz": 95.0, "highest_NQR_line_MHz": 49.2}, "O": {"Vzz_1e21_V_per_m2": -1.2, "asymmetry": 0.4, "isotope": "17O", "quadrupole_coupling_size_MHz": 0.744, "highest_NQR_line_MHz": 0.217}}}, "structure": {"cell": {"a": 10.812, "b": 14.463, "c": 6.499}, "sites": [["Na", "4c", 0, 0.1768, 0.25], ["Ba", "4c", 0, 0.5825, 0.25], ["Ba", "8g", 0.2343, 0.9103, 0.25], ["O", "8e", 0.3473, 0, 0]], "relaxed_in": "r²SCAN+rVV10", "starting_structure": "a calculated one from the Alexandria database"}, "ground_state": {"method": "r²SCAN+rVV10", "program": "dft", "energy_above_hull_meV_per_atom": 56, "magnetic_order": "ferromagnetic", "kind_of_order_is_decided_in_this_method": false}, "notes_on_the_results": {"notes": ["At Na, a coarser mesh of k-points changes the gradient by 5%.", "At Ba1, Ba2 and O, a coarser mesh of k-points may change the gradient by up to a quarter, or by 0.04 × 10²¹ V/m² where it is small.", "The remaining notes are on the crystal's structure and ground state.", "The crystal's relaxation began in space group P2_1/m with 12 atoms in the primitive cell, and ended within 0.03 Å of the higher symmetry of space group Cmcm.", "The magnetic order is undecided, since a rougher run with opposed spins, which are slight within the atomic spheres, ended near or below parallel spins and wasn't followed up. DFT often gives a metal weak moments that the real one lacks, so this one's may not be real."]}, "run_times": {"this_property": ["r²SCAN+rVV10 single point with electric field gradients, 2 runs (12 atoms, spin-polarised): 2.1 min (200 k-points) and 2.8 min (350 k-points) on 16 vCPUs (Intel Xeon)."]}}